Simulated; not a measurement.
{"formula": "Rb6HgS4", "space_group": "P6_3mc", "property": "spontaneous polarisation and its reversal", "method": {"name": "r²SCAN+rVV10, by the Berry phase along a path from a relaxed non-polar structure, at 0 K", "program": "The DFT code, with our own scripts for that structure, the path, the branch and the barrier", "known_error": "In our tests on 22 ferroelectric phases, the polarisation at 0 K was typically 28% from the one measured at finite temperature and usually too high, by half or more in all five with barriers under 5 meV per atom. At worst it was 6.6 times the measured one in SrBi₂Ta₂O₉ and 3.5 times in Sn₂P₂S₆, or 1.9 and 2.3 times other published values, which we took up only after seeing those misses. No measurement tests the barrier or the field."}, "notes": ["The polarisation is the change from the reference, a non-polar structure halfway to the reversed crystal, on the one branch that the Berry phase follows over 7 points of a path from there to the crystal, which are interpolated and not relaxed. It is the charge that this route carries, and one that moves other atoms, or turns whole molecules, can give another size or the opposite sign.", "The reference was relaxed with its symmetry held, and is given with its own axes, origin and order of sites.", "The shifts of the crystal's sites run from the reference to the crystal, and are measured from the mean of the S atoms.", "The reference is the top of the path. Another route could be easier.", "The ideal field comes from the path's steepest slope of the energy against the polarisation, with the whole crystal turning over at once. Real crystals switch at far lower fields, by moving the walls between domains, if they don't break down first.", "Of five far references that were found, DFT was given only the two that a learned potential, PET-OMat, chose after relaxing each itself. No value here is the potential's.", "References were sought only in the crystal's primitive cell. An antipolar order that needs a larger cell wasn't tried, and could lie far lower, even below the crystal.", "The tests that give the known error had no compound of Hg.", "The values leave out spin–orbit coupling.", "The remaining notes are on the crystal's structure and ground state.", "The gap in r²SCAN+rVV10 is typically 20 to 30% too narrow, by our tests."], "caution": "Some of these results are doubtful; see the notes after them.", "values": {"spontaneous_polarisation_μC_per_cm2": 2.0, "switching_barrier_upper_bound_meV_per_atom": 41.8, "polar_well_depth_upper_bound_meV_per_atom": 41.8, "ideal_switching_field_upper_bound_MV_per_cm": 133, "its_components_along_the_axes_μC_per_cm2": {"c": -2.0}, "quanta_between_branches_μC_per_cm2": {"c": 17.3}, "shifts_along_the_polarisation_Å": {"Rb1": 0.66, "Rb2": 0.1, "Hg": -0.91, "S1": 0.39, "S2": -0.13}, "reference_band_gap_eV": 1.25, "reference_energy_above_the_crystal_meV_per_atom": 41.8, "reference_structure": {"space_group": "P6_3/mmc", "cell": {"a": 10.55, "c": 7.389}, "sites": [["Rb", "6g", 0.5, 0, 0], ["Rb", "6h", 0.8447, 0.6894, 0.25], ["Hg", "2c", "1/3", "2/3", 0.25], ["S", "2d", "1/3", "2/3", 0.75], ["S", "6h", 0.194, 0.388, 0.25]]}}, "structure": {"cell": {"a": 10.343, "c": 7.876}, "sites": [["Rb", "6c", 0.1488, 0.8512, 0], ["Rb", "6c", 0.4732, 0.5268, 0.3212], ["Hg", "2b", "1/3", "2/3", 0.6987], ["S", "2b", "1/3", "2/3", 0.0344], ["S", "6c", 0.1937, 0.8063, 0.5999]], "relaxed_in": "r²SCAN+rVV10", "starting_structure": "a calculated one from the Materials Project"}, "ground_state": {"method": "r²SCAN+rVV10", "program": "dft", "energy_above_hull_meV_per_atom": 0, "magnetic_order": "none"}, "notes_on_the_results": {"notes": ["The path has a gap at every point that was calculated.", "The search went on to far references, which take a large shear, or a shift of over 1.2 Å for some atom or 0.56 Å as a root mean square. Their paths' values are printed only for comparison, since a real crystal may well not switch by so long a route.", "A far one, in space group Cmce, lies 76.6 meV per atom above the crystal. Its unrelaxed path's barrier is 119 meV per atom, and it carries 28.0 μC/cm².", "A far one, in space group C2/c, lies 56.8 meV per atom above the crystal. Its unrelaxed path's barrier is 147 meV per atom, and it carries 10.7 μC/cm²."]}, "run_times": {"this_property": ["r²SCAN+rVV10 relaxation, 6 runs (22 atoms): from 9 s (3×3×3 k-mesh, 2 steps) to 26 s (16 k-points, 11 steps) on 16 vCPUs (AMD EPYC), summing to 88 s.", "r²SCAN+rVV10 single point, 3 runs (22 atoms): from 12 s to 16 s (both of those: 54 k-points) on 16 vCPUs (AMD EPYC), summing to 41 s.", "r²SCAN+rVV10 single point with band energies, 5 runs (22 atoms): from 8 s (3×3×3 k-mesh, bands at 11 k-points) to 19 s (12 k-points, bands at 60 k-points) on 16 vCPUs (AMD EPYC), summing to 67 s.", "r²SCAN+rVV10 single point with band energies (22 atoms, 16 k-points, bands at 4 k-points): 31 s on 4 vCPUs (AMD EPYC).", "r²SCAN+rVV10 single point with Berry-phase polarisation, 8 runs (22 atoms): from 28 s (45 k-points) to 44 s (36 k-points) on 4 vCPUs (AMD EPYC), summing to 5.0 min.", "r²SCAN+rVV10 single point with Berry-phase polarisation, 20 runs (22 atoms): from 12 s (45 k-points) to 19 s (36 k-points) on 16 vCPUs (AMD EPYC), summing to 4.9 min.", "The learned potential PET-OMat, screening of polarisation-switching paths (22 atoms, 5 paths): 40 s on 4 vCPUs (AMD EPYC).", "Together these used 2.6 vCPU-hours."]}}